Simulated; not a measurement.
{"formula": "Ca2InVO6", "space_group": "P2_1/c", "property": "refractive index and optical absorption", "method": {"name": "r²SCAN by independent particles, moved to HSE06's gap, without excitons, local fields, phonons or spin–orbit coupling", "program": "dft", "known_error": "In our tests on 54 crystals with direct gaps over 1.2 eV, it missed the refractive index measured below the gap by 3% on average, while Abbe numbers were about a quarter too high, and absorption near the edge was often only half the measured."}, "notes": ["The onsets share the error of HSE06's gap. In our tests on 25 oxides of early transition metals to which it gave 2 to 4 eV, HSE06 missed the measured gap, mostly an edge of absorption, by 0.4 eV on average, and was usually too wide.", "Coordinates of k are in the reciprocal axes of the conventional cell.", "The remaining notes are on the crystal's structure and ground state.", "In our tests on thirteen oxides of pentavalent V, the gap in r²SCAN was from 13% narrower than the measured one to 30% wider, and more often wider."], "structure": {"cell": {"a": 5.404, "b": 5.593, "c": 9.45, "beta": 125.08}, "sites": [["Ca", "4e", 0.2346, 0.0553, 0.7485], ["In", "2a", 0, 0, 0], ["V", "2d", 0.5, 0, 0.5], ["O", "4e", 0.172, 0.1861, 0.4534], ["O", "4e", 0.2641, 0.7207, 0.446], ["O", "4e", 0.3634, 0.0323, 0.2677]], "relaxed_in": "r²SCAN", "starting_structure": "a guess, made by putting other elements into a known structure and scaling its cell"}, "values": {"refractive_index_at_long_wavelengths": 2.29, "electronic_permittivity": 5.25, "refractive_index_at_589_nm": 2.44, "refractive_index_at_589_nm_by_polarisation": {"at 16° from c": 2.42, "at 51° from a": 2.45, "along b": 2.46}, "birefringence_at_long_wavelengths": 0.03, "birefringence_at_589_nm": 0.043, "abbe_number": 10, "onset_of_direct_absorption_at_1_per_μm_eV": 3.41, "onset_above_band_gap_eV": 0.1, "onset_of_direct_absorption_at_10_per_μm_eV": 3.53, "direct_absorption_at_589_nm_per_μm": 0, "efficiency_of_an_ideal_solar_cell_0.5_μm_thick_by_direct_absorption_percent": 1.6}, "ground_state": {"method": "r²SCAN", "program": "dft", "energy_above_hull_meV_per_atom": 89, "magnetic_order": "none"}, "notes_on_the_results": {"notes": ["Every transition is moved up by 1.05 eV, which makes the least direct gap 3.39 eV, as in HSE06. The band gap in HSE06 is 3.31 eV, and without phonons nothing is absorbed between the two.", "The transition across r²SCAN's least direct gap, at the zone-boundary point k = (0.5, 0, −1), is weak: its Kane energy 2|p|²/m is 0.72 eV, as a mean over polarisations. The first transition at that point whose mean Kane energy is 1 eV or more lies 0.19 eV higher.", "Some polarisation reaches 1 per μm at 3.39 eV, and at 3.51 eV all of them do, a spread of 0.12 eV. The first polarisation lies at 47° from c and the last at 6° from a, 85° apart.", "Up to 10 eV, the mean ε₂, smoothed, has peaks of 9.8 at 3.8 eV and 5.1 at 6.6 eV."]}, "run_times": {"this_property": ["HSE06 single point with band energies (20 atoms, 54 k-points, bands at 9 k-points): 48 s on 16 vCPUs (AMD EPYC).", "r²SCAN single point with independent-particle optics, 2 runs (20 atoms, 72 k-points): 25 s (1 k-point for the optics, 58 empty bands) and 7.3 min (84 empty bands) on 4 vCPUs (AMD EPYC).", "Together these used 44 vCPU-minutes."]}}